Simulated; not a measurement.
{"material": "amorphous As₃₀Si₂₄Te₂₆Se₂₀", "nominal_atomic_percent": {"As": 30.0, "Se": 20.0, "Si": 24.0, "Te": 26.0}, "how_its_cells_were_made": "A learned potential (a NEP) cooled 6 melts of about 100 atoms (starting temperature 1200 K) at 0.7 K/ps, under 0.3 GPa, and another, PET-MAD, annealed them. VASP, in r²SCAN+rVV10 without spin, then relaxed each glass's atoms and volume at 0 K. The melts were cooled under a load, which was chosen to bring six trial glasses near their measured densities. So fast a quench leaves more disorder than a real glass has, and the composition may really crystallise or unmix.", "cell": "Number 5 of 6. One cell's values scatter about the glass's.", "atoms_in_the_cell": {"As": 30, "Se": 20, "Si": 24, "Te": 26}, "structure": {"method": "A learned potential's quench, last relaxed in r²SCAN+rVV10 by our DFT code.", "cubic_cell_side_angstrom": 14.462, "positions_angstrom": {"As": [[9.26, 13.28, 13.63], [6.48, 7.15, 5.37], [6.96, 8.42, 9.06], [14.25, 13.36, 7.51], [6.22, 4.66, 5.27], [10.29, 11.25, 0.38], [0.63, 12.2, 13.13], [11.99, 11.04, 10.85], [2.27, 3.97, 6.67], [2.98, 2.13, 9.88], [8.08, 10.61, 1.3], [11.56, 0.61, 5.85], [2.6, 7.14, 0.11], [0.12, 12.21, 5.36], [1.54, 8.96, 13.24], [11.99, 8.84, 11.95], [0.65, 3.97, 1.56], [9.04, 13.52, 11.07], [10.01, 7.63, 6.57], [11.76, 13.01, 7.25], [8.16, 12.74, 2.56], [8.19, 9.83, 11.99], [6.65, 13.87, 10.39], [4.99, 7.07, 9.7], [3.06, 1.68, 7.39], [8.32, 7.6, 10.96], [7.18, 13.78, 0.52], [5.33, 11.48, 9.79], [5.24, 14.41, 4.72], [2.51, 13.09, 5.03]], "Se": [[10.28, 5.45, 13.43], [12.2, 14.29, 11.26], [2.82, 4.14, 12.8], [5.46, 1.96, 7.41], [0.87, 1.39, 12.79], [5.58, 6.42, 11.98], [4.21, 13.04, 8.26], [6.54, 6.89, 0.8], [12.74, 14.15, 0.47], [8.7, 5.17, 2.98], [11.38, 5.7, 9.76], [12.28, 7.49, 1.08], [10.08, 1.68, 1.64], [4.13, 13.95, 12.5], [7.82, 4.82, 8.25], [6.84, 3.1, 0.29], [12.75, 3.73, 1.32], [9.14, 10.81, 8.34], [4.68, 11.4, 2.18], [13.85, 5.55, 12.68]], "Si": [[5.98, 13.19, 6.74], [13.73, 1.1, 6.67], [10.57, 7.81, 10.29], [10.15, 7.42, 0.18], [10.63, 9.07, 8.34], [12.37, 5.48, 14.38], [6.07, 12.41, 3.67], [13.8, 14.18, 12.9], [11.43, 5.96, 7.48], [7.79, 1.42, 1.56], [3.74, 11.88, 11.49], [2.65, 12.32, 2.76], [4.43, 4.95, 6.79], [9.55, 11.22, 10.56], [10.79, 0.62, 14.23], [2.11, 14.05, 13.57], [1.21, 5.24, 14.04], [10.1, 9.39, 13.3], [6.72, 4.82, 1.81], [3.39, 6.36, 12.48], [8.56, 7.15, 1.83], [5.57, 4.96, 8.82], [7.82, 6.95, 7.38], [5.28, 2.8, 9.61]], "Te": [[9.05, 9.17, 3.27], [11.55, 11.54, 5.1], [2.72, 10.8, 6.28], [7.95, 14.11, 8.1], [0.92, 10.55, 2.35], [12.93, 6.81, 4.26], [2.36, 8.93, 4.19], [13.13, 13.98, 3.91], [13.75, 6.76, 6.91], [0.45, 1.81, 4.56], [3.89, 10.19, 13.37], [12.93, 10.06, 8.58], [4.66, 4.47, 3.2], [10.78, 3.92, 6.12], [6.72, 11.02, 5.68], [1.37, 11.96, 10.63], [11.25, 2.03, 12.19], [4.14, 7.51, 6.58], [7.55, 1.34, 4.08], [1.91, 7.72, 10.93], [1.96, 4.51, 9.27], [13.51, 2.67, 8.7], [7.11, 2.24, 11.15], [0.87, 6.19, 3.1], [2.21, 0.07, 1.59], [10.75, 2.27, 8.34]]}}, "density": {"method": "The volume that VASP's r²SCAN+rVV10 gave after the learned potential's quench.", "known_error": "It was about 4% under the measured density in 32 chalcogenide glasses and films.", "g_per_cm3": 4.29}, "thermal_conductivity": {"method": "Calculated by the harmonic theory of Allen and Feldman, in r²SCAN+rVV10 without spin, by our plane-wave PAW DFT code. That relaxed the cell's atoms again at its volume, to 0.003 eV/Å, and found its force constants by perturbation theory, at 300 eV and Γ. They were interpolated to 4×4×4 wavevectors, with the long-ranged forces of the Born charges. A mode's diffusivity sums its couplings to the others by the heat flux, and we gave that sum's delta function a Gaussian's standard deviation of 0.45 meV, which is four spacings of the lower half of the modes. The modes have Bose–Einstein statistics, and the structure is frozen at every temperature. Anharmonicity, the long free paths of sound waves, any electrons' heat and a film's interfaces are left out.", "known_error": "It usually reads low, and it failed its check on changes. For about 35 chalcogenide glasses and films at room temperature, it gave a median of about 0.75 of the measured value, and 0.6 to 1.15 for eight in ten. Most bulk selenides read about 0.7, as did Ge₂Sb₂Te₅, the best-measured film, while one laboratory's films and two Te-rich glasses mostly read high. It followed the changes among bulk Ge–Ga–Se glasses, but among like tellurides it did worse than assuming none. Other temperatures are unchecked, and many such glasses soften or crystallise below 600 K.", "at_300_k_w_per_m_k": 0.129, "along_x_y_and_z_at_300_k_w_per_m_k": [0.129, 0.133, 0.126], "by_temperature_w_per_m_k": {"100 K": 0.117, "150 K": 0.123, "200 K": 0.126, "250 K": 0.128, "300 K": 0.129, "400 K": 0.13, "500 K": 0.131, "600 K": 0.131}}, "dielectric_response": {"method": "Perturbation theory in r²SCAN+rVV10 by our DFT code, on one shifted k-point, with the ions' part from the harmonic modes at Γ. One soft mode can dominate that part in a cell.", "known_error": "These weren't checked against measurements, and defect levels in a quenched cell's gap can inflate them. In 99 chalcogenide cells the electronic constant was a median 6% above that of a method in VASP, and the static one 9%. In this cell, the program warned that the k-points may be too few for this response.", "electronic_dielectric_constant": 9.24, "static_dielectric_constant": 15.1, "mean_born_charges_e": {"As": 0.14, "Se": -1.4, "Si": 1.78, "Te": -0.73}}, "run_times": ["r²SCAN+rVV10 relaxation, perturbation theory with a field and Allen–Feldman sums in our DFT code (100 atoms): 954 s on 16 vCPUs (AMD EPYC)."]}